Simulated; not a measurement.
{"formula": "BeSe", "space_group": "P6_3mc", "property": "point defect", "of": {"defect": "Cu on Be's site"}, "method": {"name": "r²SCAN supercell at one k-point, searched from several starting structures in PBEsol, corrected for its size, and set against HSE06's band edges", "program": "VASP 6.6.1, with our DFT code for the band edges and the permittivity, and pydefect 0.10.1 for the correction", "known_error": "Twenty-four acceptors' levels were 0.26 eV from measured ones on average, and mostly too deep, and localised holes were up to 0.8 eV too deep; formation energies were 0.5 eV off for Schottky and Frenkel pairs, nearly all in halides, and a like calculation of neutral oxygen vacancies was 0.8 eV off."}, "notes": ["Charges from +3 to −3 were calculated, in a supercell of 56 atoms whose images lie 9.6 Å apart. There, at one mean-value k-point, away from Γ, VASP relaxed 23 defect structures with PBEsol, and then, with r²SCAN, the best at each charge that the defect held. A relaxation stops, often at its first step in the second functional, once it is predicted to gain under 4 meV more in the first or 8 meV in the second, and that gain is counted. One that runs out of steps may have up to 50 meV left. The size correction (after Kumagai and Oba) uses a static permittivity of 7.3 to 7.7 by axis.", "Where Cu has a partly filled d or f shell, its levels are less sure, since r²SCAN misplaces such a shell.", "The remaining notes are on the crystal's structure and ground state.", "The gap in r²SCAN is typically 20 to 30% too narrow, by our tests."], "caution": "Some of these results are doubtful; see the notes after them.", "structure": {"cell": {"a": 3.64, "c": 6.004}, "sites": [["Be", "2b", "1/3", "2/3", 0], ["Se", "2b", "1/3", "2/3", 0.3738]], "relaxed_in": "r²SCAN", "starting_structure": "a calculated one from the Alexandria database"}, "values": {"host_band_gap_eV": 4.12, "stable_charges": [0, -1], "further_charges_may_be_stable": true, "transition_levels": [{"charges": "0/-1", "above_valence_band_eV": 1.34, "below_conduction_band_eV": 2.78, "kind": "hole localised at the defect"}], "formation_energy_with_fermi_level_at_valence_band_top_eV": {"0": 0.41, "-1": 1.76}, "formation_energy_with_fermi_level_in_mid_gap_eV": -0.3, "growth_for_these_energies": {"favours_the_defect": "most", "chemical_potentials_from_elements_at_0_K_eV": {"Cu": -0.41, "Be": -1.86}, "in_equilibrium_with": ["solid CuSe from our own calculations"]}, "unpaired_electrons": {"0": 1, "-1": 0}, "capture_of_a_carrier": {"charge_before": 0, "captures": "electron", "zero_phonon_line_eV": 2.78, "relaxation_energy_eV": 0.17, "mean_phonon_energy_meV": 59, "huang_rhys_factor": 2.9, "classical_barrier_to_nonradiative_capture_eV": 9.86, "emission_peak_if_radiative_eV": 2.6, "emission_width_at_300_K_eV": 0.26}}, "ground_state": {"method": "r²SCAN", "program": "our DFT code", "energy_above_hull_meV_per_atom": 7, "magnetic_order": "none"}, "notes_on_the_results": {"notes": ["Aligned by the mean electrostatic potential, HSE06's valence-band top lies 0.32 eV below r²SCAN's, and its conduction-band bottom 0.09 eV above r²SCAN's, whose gap is 3.71 eV with the supercell's settings. Unless it is said below, a deep level stays put while those edges move, so its depth changes by that edge's shift.", "At the level (0/−1) the hole is localised on a single Cu (one with 4 Se neighbours). Its energy is taken from the orbital that it empties, in the distorted cell with that orbital filled, since r²SCAN would spread it out, and moves with the valence-band top from r²SCAN to HSE06. It isn't known whether the defect can turn positive, since no starting structure put a second hole into the first one's distortion.", "At a charge of −1, it has 4 Se at 2.36 Å, where Be had 4 Se at 2.24 Å. At a charge of 0 the defect has the localised hole. 66% of its orbital is on one Cu, with 18% in all on two Se nearby. The Cu's 4 bonds to Se, of 2.36 Å, lengthen by between 0.00 and 0.04 Å.", "At a charge of 0 the defect can capture an electron from the conduction-band bottom, which frees 2.78 eV. The atoms then move, by 1.0 amu^½ Å in mass-weighted distance, and give 0.17 eV to phonons, so the emission peaks at 2.60 eV. Of that relaxation, 0.08 eV is the correction for the cell's size, mostly for the ions' polarisation beyond it. The motion and its forces are only those within the cell. By the forces that set off that motion, the phonons' mean energy is 59 meV, and so the Huang–Rhys factor is 2.9. That makes the band 0.24 eV wide at half its height in the cold, and 0.26 eV at 300 K. The two states' parabolas cross 9.9 eV up, which is the classical barrier to capture without light. Any error in HSE06's gap passes into these energies. Stiff modes rule the phonons' mean energy, so the Huang–Rhys factor is a lower bound. In our tests in GaN, this method's emission peaks were 0.15 to 0.9 eV too low.", "With the Fermi level less than 2.37 eV below the conduction-band bottom its energy is below zero, so it would form until it had pushed the Fermi level back.", "Only the nearest neighbours are listed, so longer bonds may be left out. HSE06 often makes so wide a gap too narrow, by a few tenths of an eV or, in the widest, by over 2 eV, so levels may lie further from one edge or both than is given, and one just inside the true gap may be missed. The edges' error also passes into the formation energies of charged states, and of those with a shallow or localised carrier.", "The remaining notes are on the crystal's structure and ground state.", "The crystal lies 7 meV per atom above another structure of this formula, one from the Materials Project in space group F-43m."]}, "run_times": {"this_property": ["Our DFT code, r²SCAN single point (4 atoms, 196 k-points): 4 s on 4 vCPUs (Intel Xeon).", "Our DFT code, HSE06 single point with band energies (4 atoms, 75 k-points, bands at 4 k-points): 7 s on 16 vCPUs (AMD EPYC).", "Our DFT code, r²SCAN single point with band energies (4 atoms, 320 k-points, bands at 4 k-points): 4 s on 4 vCPUs (Intel Xeon).", "Our DFT code, r²SCAN DFPT Γ-point phonons, permittivity and Born charges with their ground state (4 atoms, 196 k-points, further k-points of its own for the field's response): 19 s on 4 vCPUs (AMD EPYC).", "pydefect, finite-size charge corrections, 32 runs: 2 to 4 s each on 4 vCPUs, summing to 74 s.", "Its runs, timed or not, include those on the perfect crystal, and any on an element, but not those behind its hull of competing phases."]}}